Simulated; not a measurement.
{"formula": "K3LaBi2O6", "space_group": "P-3m1", "property": "relaxed structure and formation energy", "method": {"name": "r²SCAN", "program": "dft", "known_error": "On oxides and halides in our tests, it missed measured formation enthalpies by 0.07 eV per atom and volumes by 1% on average. Its competing phases and elements may have used any of our builds. Put on one zero, their energies agreed within 0.13 meV per atom in nine of ten, but about one magnetic run in fifty ended in another state."}, "notes": ["A learned potential took the relaxation's first steps, and DFT finished it. No distortion of lower symmetry was looked for, except any that an order of spins or orbitals brings, so the crystal may be unstable against one.", "The values with spin–orbit coupling rest on a further run, with no atom moved. All the others leave it out. In our tests on four compounds of Pb, formation energies lay 0.12 eV per atom below measured enthalpies on average without the coupling, and 0.03 below with it.", "The hull is built from a list of measured and predicted phases of these elements, in the same method. Most of those were relaxed by a learned potential and then loosely by DFT, which in a few left the potential's cell as it was.", "Without spin–orbit coupling, which lowers free atoms of Tl, Pb, Bi and Po, the cohesive energy is too high.", "A label such as K1 counts that element's sites, in the structure's order.", "The formation energy is relative to bcc K, double hcp La, rhombohedral Bi and O₂ molecules.", "Our list of phases has no other structure of this formula, so none was compared."], "structure": {"cell": {"a": 6.328, "c": 7.131}, "sites": [["K", "1a", 0, 0, 0], ["K", "2d", "1/3", "2/3", 0.3774], ["La", "1b", 0, 0, 0.5], ["Bi", "2d", "1/3", "2/3", 0.851], ["O", "6i", 0.1737, 0.8263, 0.703]], "relaxed_in": "r²SCAN", "before_relaxation": {"source": "a guess, made by putting other elements into another crystal's structure, and relaxing or resizing it with learned potentials", "space_group": "P-3m1", "cell": {"a": 6.32, "c": 7.166}, "sites": [["K", "1a", 0, 0, 0], ["K", "2d", "1/3", "2/3", 0.3761], ["La", "1b", 0, 0, 0.5], ["Bi", "2d", "1/3", "2/3", 0.8498], ["O", "6i", 0.1728, 0.8272, 0.7023]]}}, "values": {"formation_energy_eV_per_atom": -1.965, "energy_above_hull_meV_per_atom": 0, "cohesive_energy_eV_per_atom": 4.31, "band_gap_eV": 3.48, "gap_is_direct": false, "least_direct_gap_eV": 3.65, "density_g_per_cm3": 5.17, "volume_Å3_per_atom": 20.61, "magnetic_order": "none", "formation_energy_with_spin_orbit_eV_per_atom": -1.912, "band_gap_with_spin_orbit_eV": 3.47, "least_direct_gap_with_spin_orbit_eV": 3.58, "dimensions_of_bonding": 3, "is_polar": false, "nearest_neighbours_Å": {"Bi–O": 2.04, "La–O": 2.39, "K–O": 2.85}, "neighbours": {"K1": "6 O at 2.85 Å", "K2": "9 O (3 at 2.91 and 6 at 3.22 Å)", "La": "6 O at 2.39 Å [LaO₆ octahedron]", "Bi": "3 O at 2.04 Å [BiO₃ trigonal pyramid]", "O": "1 Bi at 2.04 Å, 1 La at 2.39 Å and 4 K (1 at 2.85, 1 at 2.91 and 2 at 3.22 Å)"}, "shortest_distances_of_other_pairs_Å": {"K–Bi": 3.38, "K–La": 3.57}, "lowest_mixture_of_other_formulas": [{"formula": "KBiO2", "space_group": "C2/c", "share_of_atoms": 0.5, "formation_energy_eV_per_atom": -1.496, "structure_is_from": "the Materials Project"}, {"formula": "K3BiO3", "space_group": "I-43m", "share_of_atoms": 0.292, "formation_energy_eV_per_atom": -1.521, "structure_is_from": "the Materials Project"}, {"formula": "La2O3", "space_group": "P-3m1", "share_of_atoms": 0.208, "formation_energy_eV_per_atom": -3.683, "structure_is_from": "the Materials Project"}], "energy_above_that_mixture_meV_per_atom": -6}, "notes_on_the_results": {"notes": ["Through its 6 O, La shares corners with 6 Bi. Through its 3 O, Bi shares corners with 3 La. That count leaves out K.", "The relaxed crystal is itself among the listed phases, one built by analogy with a form of Cs₃LaBi₂O₆.", "No moments survive from a start with parallel spins.", "The band gap is indirect, from a point near k = (0.44, 0.11, 0.5) to K. The least direct gap lies at a point near k = (0.37, 0.25, 0). Here k is in the reciprocal axes of the conventional cell.", "Without spin–orbit coupling, a wide gap in r²SCAN of an oxide of Bi is typically within about 10% of the measured edge of absorption."]}, "run_times": {"relaxation_and_ground_state": ["The learned potential PET-MAD, first guess at the structure, which DFT may not use (12 atoms): 20 s on 4 vCPUs (AMD EPYC).", "r²SCAN single point, 3 runs (12 atoms): from 5 s (36 k-points) to 10 s (4×4×4 k-mesh, spin-polarised) on 4 vCPUs (AMD EPYC), summing to 22 s.", "r²SCAN relaxation (12 atoms, 4×4×4 k-mesh, 5 steps): 12 s on 4 vCPUs (AMD EPYC).", "r²SCAN single point with band energies, 4 runs (12 atoms, 4×4×4 k-mesh): from 7 s (bands at 19 k-points) to 11 s (bands at 40 k-points) on 4 vCPUs (AMD EPYC), summing to 38 s.", "r²SCAN+SOC single point with band energies (12 atoms, 36 k-points, bands at 13 k-points): 8 s on 16 vCPUs (Intel Xeon).", "Together these used 8.3 vCPU-minutes."]}}